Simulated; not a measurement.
{"formula": "TbPO4", "space_group": "I4_1/amd", "property": "the elastic constants, and the bulk, shear and Young's moduli", "method": {"name": "small strains, starting from the crystal as relaxed in rev-vdW-DF2", "program": "VASP 6.6.1", "run_in": "rev-vdW-DF2", "as_run": ["VASP strained the relaxed crystal, in rev-vdW-DF2."], "in_general": "The cell is strained slightly along each independent direction, its atoms are relaxed, and the elastic constants are read from the stresses, in the ground state's own method and magnetic order. The moduli are Hill's means for a dense polycrystal at 0 K. They say how a perfect crystal gives at first, and nothing of when it yields or breaks. Our DFT code, VASP or ABINIT gives the forces and stresses, and our own scripts fit the constants to them. Outside our DFT code they also relax the atoms, and they correct VASP's stress for its cutoff.", "caveats": ["Our PAW files hold the 4f electrons of Tb in the core, as those of a trivalent ion, so its 4f moments and levels are left out unless a method treats that shell by name."]}, "notes": ["VASP strained the relaxed crystal, in rev-vdW-DF2."], "caution": "Some of these results are doubtful; see the notes after them.", "structure": {"origin_choice": 2, "cell": {"a": 6.934, "c": 6.07}, "sites": [["Tb", "4a", 0, 0.75, 0.125], ["P", "4b", 0, 0.25, 0.375], ["O", "16h", 0, 0.075, 0.2155]], "relaxed_in": "rev-vdW-DF2", "starting_structure": "a measured one from the Crystallography Open Database"}, "values": {"bulk_modulus_in_GPa": 148, "shear_modulus_in_GPa": 62, "Young's_modulus_in_GPa": 163}, "notes_on_the_results": {"notes": ["Elastic constants in GPa (atoms relaxed under strains of about 1%, x along a and y in the plane of a and b): C₁₁ = 279, C₁₂ = 29.7, C₁₃ = 96.8, C₃₃ = 360, C₄₄ = 71.5, C₆₆ = 15.6.", "A polycrystal, by Hill's mean: bulk modulus 148 GPa, shear modulus 61.8 GPa, Young's modulus 163 GPa, Poisson's ratio 0.32. The crystal is so anisotropic that the mean is only a rough guide, since Reuss's and Voigt's bounds put the shear modulus between 45.5 and 78.1 GPa."]}, "run_times": {"this_calculation": ["The learned potential PET-OMat, finite-difference Hessian to precondition DFT's relaxation, 4 runs (12 atoms): 9 to 12 s each on 4 vCPUs (Intel Xeon), summing to 42 s.", "VASP, rev-vdW-DF2 relaxation in a fixed cell for the elastic constants, 4 runs (12 atoms, 5×5×5 k-mesh): from 1.8 min to 3.8 min (both of those: 2 steps) on 16 vCPUs, summing to 11 min.", "Together these used 2.9 vCPU-hours."]}}